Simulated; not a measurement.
{"formula": "Cd4Se3S", "space_group": "Pmn2_1", "property": "point defect", "of": {"defect": "Se on S's site"}, "method": {"name": "r²SCAN+rVV10 supercell at one k-point, searched from several starting structures in PBEsol, corrected for its size, and set against HSE06's band edges", "program": "VASP 6.6.1, with our DFT code for the band edges and the permittivity, and pydefect 0.10.1 for the correction", "known_error": "This sort of defect wasn't checked systematically, but donors' levels deeper than 0.1 eV were 0.4 eV from measured ones on average, and anion vacancies' 0.6 eV; formation energies were 0.5 eV off for Schottky and Frenkel pairs, nearly all in halides, and a like calculation of neutral oxygen vacancies was 0.8 eV off."}, "notes": ["Charges from +2 to −2 were calculated, in a supercell of 48 atoms whose images lie 10.2 Å apart. There, at one mean-value k-point, away from Γ, VASP relaxed 14 defect structures with PBEsol, and then, with r²SCAN+rVV10, the best at each charge that the defect held. A relaxation stops, often at its first step in the second functional, once it is predicted to gain under 4 meV more in the first or 8 meV in the second, and that gain is counted. One that runs out of steps may have up to 50 meV left. The size correction (after Kumagai and Oba) uses a static permittivity of 9.2 to 9.8 by axis.", "An electron that might trap itself beside it wasn't sought. Only the nearest neighbours are listed, so longer bonds may be left out.", "The remaining notes are on the crystal's structure and ground state.", "The gap in r²SCAN+rVV10 is typically 20 to 30% too narrow, by our tests."], "caution": "Some of these results are doubtful; see the notes after them.", "values": {"host_band_gap_eV": 1.72, "stable_charges": [0], "transition_levels": [], "formation_energy_with_fermi_level_at_valence_band_top_eV": {"0": -0.03}, "formation_energy_with_fermi_level_in_mid_gap_eV": -0.03, "growth_for_these_energies": {"favours_the_defect": "most", "chemical_potentials_from_elements_at_0_K_eV": {"Se": 0.0, "S": -0.12}, "in_equilibrium_with": ["solid CdSe from the Materials Project"]}}, "structure": {"cell": {"a": 8.544, "b": 7.399, "c": 6.966}, "sites": [["Cd", "2a", 0, 0.1551, 0], ["Cd", "2a", 0, 0.83, 0.4846], ["Cd", "4b", 0.2437, 0.6707, 0.0009], ["Se", "2a", 0, 0.1633, 0.6203], ["Se", "4b", 0.2491, 0.3324, 0.1211], ["S", "2a", 0, 0.8316, 0.1202]], "relaxed_in": "r²SCAN+rVV10", "starting_structure": "a calculated one from the Alexandria database"}, "ground_state": {"method": "r²SCAN+rVV10", "program": "our DFT code", "energy_above_hull_meV_per_atom": 2, "magnetic_order": "none"}, "notes_on_the_results": {"notes": ["Aligned by the mean electrostatic potential, HSE06's valence-band top lies 0.29 eV below r²SCAN+rVV10's, and its conduction-band bottom 0.25 eV above r²SCAN+rVV10's, whose gap is 1.19 eV with the supercell's settings. Unless it is said below, a deep level stays put while those edges move, so its depth changes by that edge's shift.", "The defect is neutral at every Fermi level, with no level in the gap.", "At a charge of 0, it has 4 Cd at 2.63 Å, where S had 4 Cd at 2.54 Å.", "These energies put the crystal 2 meV per atom above its competing phases of other formulas, which is within the functional's error, so it is taken as level with them, which narrows the chemical potentials' range or fixes them.", "With the Fermi level at the valence-band top, the formation energy is 3.11 eV at a charge of +2. By these runs that charge is never stable, and in a larger cell the defect may not keep it.", "When neutral it costs about nothing, so it mixes freely with the host."]}, "run_times": {"this_property": ["Our DFT code, r²SCAN single point, 2 runs (16 atoms): 14 s (24 k-points) and 53 s (96 k-points) on 4 vCPUs (AMD EPYC).", "Our DFT code, r²SCAN single point with band energies (16 atoms, 24 k-points, bands at 54 k-points): 22 s on 16 vCPUs (AMD EPYC).", "Our DFT code, r²SCAN single point with band energies, 2 runs (16 atoms, bands at 4 k-points): 22 s (24 k-points) and 43 s (54 k-points) on 4 vCPUs (AMD EPYC).", "Our DFT code, HSE06 single point (16 atoms, 36 k-points): 3.8 min on 16 vCPUs (AMD EPYC).", "Our DFT code, r²SCAN DFPT Γ-point phonons, permittivity and Born charges with their ground state (16 atoms, 54 k-points, 250-point k-mesh for the density and further k-points of its own for the field's response): 6.5 min on 16 vCPUs (AMD EPYC).", "pydefect, finite-size charge corrections, 13 runs: 2 to 3 s each on 4 vCPUs, summing to 27 s.", "Its runs, timed or not, include those on the perfect crystal, and any on an element, but not those behind its hull of competing phases."]}}